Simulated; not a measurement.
{"formula": "ZrCoZnIn", "space_group": "F-43m", "property": "Bader charges", "method": {"name": "r²SCAN, with Bader's analysis of the density", "program": "our DFT code", "known_error": "In our tests on over 100 crystals, our DFT code's and VASP's mean charges of an element differed by 0.01 e in the median, and by about 0.3 e at most, in perchlorates, where our DFT code's match a calculation with all the electrons."}, "notes": ["A Bader charge is not an oxidation state: in a salt it's usually smaller, and in an alloy it also counts how the atoms share the space.", "Our own script averages the atoms' charges, and gives any maximum of the density on a bond between two like atoms of a non-metal or metalloid to those atoms.", "Electrons between the atoms, as in an electride, count as an atom's unless the density has a maximum there.", "The remaining notes are on the crystal's structure and ground state.", "r²SCAN puts the magnetic metals Cr, Fe and Co too low in energy beside many of their compounds, so one that has been made can seem unstable, most of all where that element is among its competing phases.", "r²SCAN can give a metal moments that are too large, or that the real one lacks, and can choose the wrong order."], "caution": "The crystal's structure or ground state is in some doubt; see the notes after the results.", "values": {"mean_charges_e": {"Zr": 1.3, "Co": -0.82, "Zn": -0.4, "In": -0.07}, "mean_basin_volumes_Å3": {"Zr": 14.8, "Co": 16.8, "Zn": 15.6, "In": 18.8}}, "structure": {"cell": {"a": 6.415}, "sites": [["Zr", "4a", 0, 0, 0], ["Co", "4c", 0.25, 0.25, 0.25], ["Zn", "4d", 0.75, 0.75, 0.75], ["In", "4b", 0.5, 0.5, 0.5]], "relaxed_in": "r²SCAN", "starting_structure": "a calculated one from the Open Quantum Materials Database"}, "ground_state": {"method": "r²SCAN", "program": "our DFT code", "energy_above_hull_meV_per_atom": 121, "magnetic_order": "antiferromagnetic"}, "notes_on_the_results": {"notes": ["The remaining notes are on the crystal's structure and ground state.", "In its magnetic order, a distortion strains the crystal by up to 0.3%, which is averaged out in the structure that is given."]}, "run_times": {"this_property": ["Our DFT code, r²SCAN single point with Bader charges (8 atoms, 864 k-points, spin-polarised): 17 s on 16 vCPUs (AMD EPYC)."]}}